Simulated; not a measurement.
{"formula": "LiGaHfCl6", "space_group": "P-31c", "property": "electric field gradients and quadrupole couplings", "method": {"name": "r²SCAN+rVV10", "program": "dft", "known_error": "In our tests on 74 crystals, 83 quadrupole couplings of various elements lay typically 10% from the measured ones, and within 25% four times in five, though small ones can be far off."}, "notes": ["The gradients are for atoms at rest. Vzz is the tensor's principal value of largest size. A coupling is the size of eQVzz/h, for the isotope's tabulated quadrupole moment Q (Stone, IAEA, INDC(NDS)-0833, 2021).", "Spin–orbit coupling is left out, which can move the gradients at and beside Hf. In our tests it moved some heavy elements' by next to nothing, and Bi's in Bi₂Se₃ by over half.", "The remaining notes are on the crystal's structure and ground state.", "The gap of a halide in r²SCAN+rVV10 is typically 25 to 35% too narrow, by our tests."], "structure": {"cell": {"a": 6.479, "c": 12.593}, "sites": [["Li", "2c", "1/3", "2/3", 0.25], ["Ga", "2b", 0, 0, 0], ["Hf", "2d", "2/3", "1/3", 0.25], ["Cl", "12i", 0.01, 0.3735, 0.6374]], "relaxed_in": "r²SCAN+rVV10", "starting_structure": "a calculated one from the Alexandria database"}, "values": {"sites": {"Li": {"Vzz_1e21_V_per_m2": -0.005, "asymmetry": 0.0, "isotope": "7Li", "quadrupole_coupling_size_MHz": 0.0052, "highest_NQR_line_MHz": 0.0026}, "Ga": {"Vzz_1e21_V_per_m2": -0.36, "asymmetry": 0.0, "isotope": "69Ga", "quadrupole_coupling_size_MHz": 1.48, "highest_NQR_line_MHz": 0.742}, "Hf": {"Vzz_1e21_V_per_m2": -0.45, "asymmetry": 0.0, "isotope": "177Hf", "quadrupole_coupling_size_MHz": 36.4, "highest_NQR_line_MHz": 7.79}, "Cl": {"Vzz_1e21_V_per_m2": 6.38, "asymmetry": 0.5, "Vzz_axis": "towards a neighbouring Hf", "isotope": "35Cl", "quadrupole_coupling_size_MHz": 12.6, "highest_NQR_line_MHz": 6.55}}}, "ground_state": {"method": "r²SCAN+rVV10", "program": "dft", "energy_above_hull_meV_per_atom": 37, "magnetic_order": "none"}, "notes_on_the_results": {"notes": ["By Löwdin's projections, Cl's p orbital along the axis of Vzz holds 1.73 electrons, and the two across it 1.86 each on average. These counts move charge from anions to cations, so they compare only between sites with like neighbours, and to about 0.03 electron. In our tests an imbalance of under 0.2 electron followed the gradient poorly."]}, "run_times": {"this_property": ["r²SCAN+rVV10 single point with electric field gradients (18 atoms, 108 k-points): 13 s on 16 vCPUs (Intel Xeon).", "r²SCAN+rVV10 single point (18 atoms, 108 k-points): 25 s on 16 vCPUs (Intel Xeon).", "Together these used 10 vCPU-minutes."]}}